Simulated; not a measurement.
{"formula": "LaAs", "space_group": "Fm-3m", "property": "Seebeck coefficient against doping and temperature", "of": {"carriers": "holes"}, "method": {"name": "Boltzmann equation at a constant relaxation time, on r²SCAN's bands with spin–orbit coupling and without rVV10", "program": "The DFT code and BoltzTraP2 26.3.1", "known_error": "In our tests on six undoped semimetals at 300 K, it had the wrong sign in four, and missed the measured coefficients by 9 to 177 μV/K. In later tests with the DFT code on ScAs and WSi₂, whose bands overlap by over 1 eV, it had the right signs, and missed their small coefficients by up to 7 μV/K. In our tests on 18 doped crystals with gaps under 1 eV in r²SCAN, it missed 76 measured coefficients by 24 μV/K in the median, and nine in ten by under 100."}, "notes": ["BoltzTraP2 interpolated the bands from 176 k-points that symmetry leaves distinct, and misses further points near the edges by about 1 meV.", "Each mass is that of one parabolic band with as many holes and the same conductivity or Seebeck coefficient. Those are of the holes alone, and count the undoped crystal's own among them.", "While one sign of carrier conducts, the coefficient depends on how the relaxation time changes with energy, and not on its length. The second set of values has scattering in proportion to the density of states, which in doped crystals missed measurements by more, nearly always falling short, and sometimes had the wrong sign. Among undoped semimetals it had the measured sign in CoSi, NbP, NbAs, TaAs and ScAs, but on r²SCAN's bands not in Fe₂VAl.", "Doping only moves the Fermi level in the static crystal's bands, which is crude at 10²¹ per cm³. Phonon drag and polarons are left out, and whether the crystal can be so doped or so heated isn't calculated."], "caution": "Some of these results are doubtful; see the notes after them.", "values": {"net_doping_per_cm3": [1e+18, 1e+19, 1e+20, 1e+21], "seebeck_coefficient_microvolt_per_K": {"300 K": [-57, -24, 78, 57], "600 K": [-56, -40, 94, 101], "900 K": [-42, -32, 64, 136]}, "seebeck_coefficient_with_scattering_by_density_of_states_microvolt_per_K": {"300 K": [-61, -47, 30, 7], "600 K": [-61, -57, -2, 17], "900 K": [-62, -61, -38, 23]}, "conductivity_over_relaxation_time_1e18_per_ohm_m_s": {"300 K": [3.5, 3.3, 7.0, 58], "600 K": [7.2, 6.9, 8.3, 56], "900 K": [12, 12, 12, 55]}, "undoped_seebeck_coefficient_microvolt_per_K": {"300 K": -60, "600 K": -58, "900 K": -43}, "undoped_seebeck_coefficient_with_scattering_by_density_of_states_microvolt_per_K": {"300 K": -63, "600 K": -61, "900 K": -63}, "undoped_conductivity_over_relaxation_time_1e18_per_ohm_m_s": {"300 K": 3.5, "600 K": 7.2, "900 K": 12}, "undoped_carriers_of_each_sign_per_cm3": {"300 K": 1.4e+19, "600 K": 3.4e+19, "900 K": 6.7e+19}, "fermi_level_below_the_valence_band_top_eV": {"300 K": [0.02, 0.03, 0.12, 0.37], "600 K": [0.01, 0.02, 0.1, 0.35], "900 K": [0.0, 0.01, 0.07, 0.32]}, "conductivity_mass_in_electron_masses": {"300 K": [0.36, 0.36, 0.41, 0.49], "600 K": [0.41, 0.41, 0.43, 0.5], "900 K": [0.45, 0.45, 0.46, 0.52]}, "seebeck_mass_in_electron_masses": {"300 K": [0.58, 0.58, 0.64, 1.9], "600 K": [0.71, 0.72, 0.81, 1.8], "900 K": [1.0, 1.0, 1.1, 1.8]}, "highest_power_factor_over_relaxation_time_1e10_W_per_m_K2_s": {"300 K": 19, "600 K": 57, "900 K": 100}, "doping_at_that_power_factor_per_cm3": {"300 K": 1e+21, "600 K": 1e+21, "900 K": 1e+21}, "seebeck_coefficient_at_that_power_factor_microvolt_per_K": {"300 K": 57, "600 K": 101, "900 K": 136}, "overlap_of_these_bands_eV": 0.04}, "structure": {"cell": {"a": 6.176}, "sites": [["La", "4a", 0, 0, 0], ["As", "4b", 0.5, 0.5, 0.5]], "relaxed_in": "r²SCAN+rVV10", "starting_structure": "a measured one from the Crystallography Open Database"}, "ground_state": {"method": "r²SCAN+rVV10", "program": "dft", "energy_above_hull_meV_per_atom": 0, "magnetic_order": "none"}, "notes_on_the_results": {"notes": ["The undoped crystal's own electrons and holes change the coefficient by 10 μV/K or more up to 10¹⁹ per cm³ at 300 K, up to 10²⁰ at 600 K and up to 10²⁰ at 900 K, and the second set's often at heavier doping and lower temperature too. Those values, of which some even have their sign reversed, hang on the overlap, and on giving electrons and holes the same relaxation time. r²SCAN can close a real gap. HSE06 gives these bands no gap.", "The bands have an overlap of 0.04 eV, against a gap of 0.05 eV without spin–orbit coupling. A narrow gap or an overlap can change much with the method, and these results with it. r²SCAN puts empty f bands too low and filled ones too high, so these results would be unreliable if the narrow f bands of La lay near a band edge, which this calculation doesn't tell.", "Within 0.3 eV of their top, the valence bands have maxima at Γ (one valley, shared by 2 bands), at X (3 valleys, 0.28 eV lower) and at Γ (one valley, 0.29 eV lower). Valleys with a barrier of under 15 meV between them count as one.", "If the real crystal has a gap, even HSE06 may leave it too narrow or closed, since the structure was relaxed without one, which can move the bonds that set it.", "The undoped values hang on the overlap, and the coefficient above all on the assumption that electrons and holes have the same relaxation time.", "The highest power factor is sought among the dopings of 10¹⁷ to 10²¹ per cm³ that give the coefficient the carriers' own sign, and leave the Fermi level within 0.5 eV of the overlap. At 300, 600 and 900 K it is still rising at one of those limits. At 300 K its coefficient is under 100 μV/K in size, so the carriers' own conduction of heat would leave a poor thermoelectric.", "The remaining notes are on the crystal's structure and ground state.", "The ground state's bands, in r²SCAN+rVV10, touch or overlap only slightly, and that functional can close a real gap."]}, "run_times": {"this_property": ["r²SCAN single point, 2 runs (2 atoms): 4 s (6×6×6 k-mesh) and 9 s (15×15×15 k-mesh) on 4 vCPUs (AMD EPYC).", "r²SCAN single point with band energies, 3 runs (2 atoms, 9×9×9 k-mesh): from 5 s (bands at 3 k-points) to 8 s (bands at 133 k-points) on 4 vCPUs (AMD EPYC), summing to 19 s.", "r²SCAN+SOC single point with band energies, 4 runs (2 atoms, 1,024 k-points): from 10 s (bands at 35 k-points) to 11 s (bands at 66 k-points) on 4 vCPUs (AMD EPYC), summing to 41 s.", "BoltzTraP2, band interpolation and Boltzmann transport (2 atoms, 4 bands, 176 irreducible k-points): 20 s on 4 vCPUs (AMD EPYC).", "BoltzTraP2, band interpolation and search for valleys (2 atoms, 4 bands, 176 irreducible k-points): 21 s on 4 vCPUs (AMD EPYC).", "Together these used 7.6 vCPU-minutes."]}}